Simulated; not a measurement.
{"formula": "Y2VIr4Ge3", "space_group": "P-4m2", "property": "altermagnetism and spin splitting", "method": {"name": "r²SCAN", "program": "dft", "known_error": "Its classing of a given order agreed with a second analysis for all 137 antiferromagnets in our tests, so it is as sure as the calculated order and structure."}, "notes": ["The values leave out spin–orbit coupling.", "The remaining notes are on the crystal's structure and ground state.", "r²SCAN can give a metal moments that are too large, or that the real one lacks, and can choose the wrong order."], "caution": "The crystal's structure or ground state is in some doubt; see the notes after the results.", "values": {"is_altermagnet": false, "largest_spin_moment_within_a_sphere_μB": 1.05}, "structure": {"cell": {"a": 4.106, "c": 10.457}, "sites": [["Y", "2g", 0, 0.5, 0.2561], ["V", "1a", 0, 0, 0], ["Ir", "1c", 0.5, 0.5, 0.5], ["Ir", "1d", 0, 0, 0.5], ["Ir", "2g", 0, 0.5, 0.8645], ["Ge", "1b", 0.5, 0.5, 0], ["Ge", "2g", 0, 0.5, 0.6318]], "relaxed_in": "r²SCAN", "starting_structure": "a calculated one from the Alexandria database"}, "ground_state": {"method": "r²SCAN", "program": "dft", "energy_above_hull_meV_per_atom": 56, "magnetic_order": "antiferromagnetic", "kind_of_order_is_decided_in_this_method": false}, "notes_on_the_results": {"notes": ["In the calculated order, spins are parallel out to 9.18 Å, and opposed in all of the V–V pairs at 10.46 Å and in all at 11.23 Å. The real crystal's pattern can be another.", "It isn't an altermagnet, since a translation takes one spin's atoms to the other's, which makes the two spins' bands the same at every k-point. None of the orders that were searched is one.", "The remaining notes are on the crystal's structure and ground state.", "The magnetic order is undecided, since the lowest states are too close to rank with confidence."]}}